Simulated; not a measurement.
{"formula": "SrAu3Bi3", "space_group": "P6_3/m", "property": "relaxed structure and formation energy", "method": {"name": "r²SCAN+rVV10", "program": "our DFT code"}, "notes": ["A learned potential took the relaxation's first steps, and DFT finished it. No distortion of lower symmetry was looked for, except any that an order of spins or orbitals brings, so the crystal may be unstable against one.", "The hull is built from a list of measured and predicted phases of these elements, in the same method. Most of those were relaxed by a learned potential and then loosely by DFT, which in a few left the potential's cell as it was.", "In our tests the cohesive energies of 22 transition metals missed by 0.4 eV per atom on average, and a compound carries its elements' errors in proportion.", "Without spin–orbit coupling, which lowers free atoms of Tl, Pb, Bi and Po, the cohesive energy is too high.", "The states at the Fermi level are averaged over about 0.1 eV.", "The formation energy is relative to fcc Sr (ferromagnetic in r²SCAN+rVV10, unlike the real metal; the moments lower that metal by about 8 meV per Sr atom), fcc Au and rhombohedral Bi.", "Our list of phases has no other structure of this formula, so none was compared."], "structure": {"cell": {"a": 9.49, "c": 4.815}, "sites": [["Sr", "2c", "1/3", "2/3", 0.25], ["Au", "6h", 0.4707, 0.0647, 0.25], ["Bi", "6h", 0.2915, 0.2319, 0.25]], "relaxed_in": "r²SCAN+rVV10", "before_relaxation": {"source": "a calculated one from the Alexandria database", "space_group": "P6_3/m", "cell": {"a": 9.662, "c": 4.86}, "sites": [["Sr", "2c", "1/3", "2/3", 0.25], ["Au", "6h", 0.4696, 0.0643, 0.25], ["Bi", "6h", 0.2914, 0.2326, 0.25]]}}, "values": {"formation_energy_eV_per_atom": -0.371, "energy_above_hull_meV_per_atom": 2, "cohesive_energy_eV_per_atom": 3.37, "band_gap_eV": 0.0, "states_at_fermi_level_per_eV_per_atom": 0.23, "unenhanced_sommerfeld_coefficient_mJ_per_K2_per_mol_of_atoms": 0.55, "density_g_per_cm3": 11.55, "volume_Å3_per_atom": 26.82, "magnetic_order": "none", "formation_energy_with_spin_orbit_eV_per_atom": -0.352, "band_gap_with_spin_orbit_eV": 0.0, "states_at_fermi_level_with_spin_orbit_per_eV_per_atom": 0.28, "dimensions_of_bonding": 3, "is_polar": false, "nearest_neighbours_Å": {"Au–Bi": 2.85, "Sr–Au": 3.32}, "neighbours": {"Sr": "9 Au at 3.32 Å and 9 Bi (3 at 3.94 and 6 at 4.00 Å)", "Au": "4 Bi (2 at 2.85 and 2 at 3.11 Å), 2 Au at 2.88 Å and 3 Sr at 3.32 Å", "Bi": "4 Au (2 at 2.85 and 2 at 3.11 Å), 4 Bi at 3.49 Å and 3 Sr (1 at 3.94 and 2 at 4.00 Å)"}, "lowest_mixture_of_other_formulas": [{"formula": "SrAu5", "space_group": "P6/mmm", "share_of_atoms": 0.429, "formation_energy_eV_per_atom": -0.455, "structure_is_from": "the Materials Project"}, {"formula": "Bi", "share_of_atoms": 0.357}, {"formula": "SrAuBi", "space_group": "P6_3/mmc", "share_of_atoms": 0.214, "formation_energy_eV_per_atom": -0.83}], "energy_above_that_mixture_meV_per_atom": 2}, "notes_on_the_results": {"notes": ["The values with spin–orbit coupling rest on a further run, with no atom moved. All the others leave it out. In our tests on six compounds, our DFT code and VASP differed by 0.01 eV per atom on average in the coupling's effect on the formation energy. The coupling's change in the states at the Fermi level is only rough, above all near a band's edge, since its tetrahedra aren't corrected for the bands' curvature. The states vary steeply with energy near the Fermi level, so their average can be far from the density at that level itself.", "The relaxed crystal is itself among the listed phases, one from Alexandria.", "No lower state came from starting with parallel spins.", "It has no gap, as the valence and conduction bands overlap, by at least 0.40 eV.", "With spin–orbit coupling it has no gap, as the valence and conduction bands overlap by at least 0.40 eV. Without it there is none, as they overlap by at least 0.40 eV. The two overlaps come from different k-points, so a change in them needn't all be the coupling's."], "on_the_method": {"known_error": "On compounds with a large volume per atom in our tests, it missed measured formation enthalpies by 0.06 eV per atom and volumes by 1.7% on average. Its competing phases and elements may have used any of our builds. Put on one zero, their energies agreed within 0.13 meV per atom in nine of ten, but about one magnetic run in fifty ended in another state."}}, "run_times": {"relaxation_and_ground_state": ["The learned potential PET-MAD, first guess at the structure, which DFT may not use (14 atoms): 16 s on 4 vCPUs (AMD EPYC).", "Our DFT code, r²SCAN+rVV10 single point, 2 runs (14 atoms): 15 s (128 k-points, light settings) and 22 s (45 k-points, spin-polarised) on 4 vCPUs (AMD EPYC).", "Our DFT code, r²SCAN+rVV10 single point, 3 runs (14 atoms): from 7 s (128 k-points, spin-polarised, light settings) to 10 s (270 k-points) on 16 vCPUs (AMD EPYC), summing to 25 s.", "Our DFT code, r²SCAN+rVV10 relaxation (14 atoms, 128 k-points, 7 steps): 18 s on 16 vCPUs (AMD EPYC).", "Our DFT code, r²SCAN+rVV10 single point with band energies, 4 runs (14 atoms, 200 k-points): from 9 s (bands at 20 k-points) to 22 s (bands at 265 k-points) on 16 vCPUs (AMD EPYC), summing to 62 s.", "Our DFT code, r²SCAN+rVV10 single point with density of states (14 atoms, 54 k-points, 432-point k-mesh for the density of states): 16 s on 16 vCPUs (AMD EPYC).", "Our DFT code, r²SCAN+rVV10+SOC single point with density of states (14 atoms, 54 k-points, 432-point k-mesh for the density of states): 35 s on 16 vCPUs (AMD EPYC).", "Our DFT code, r²SCAN+rVV10+SOC single point with band energies (14 atoms, 54 k-points, bands at 12 k-points): 22 s on 16 vCPUs (AMD EPYC).", "Together these used 51 vCPU-minutes."]}}